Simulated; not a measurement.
{"material": "amorphous SiO₂/largely crystalline HfO₂ with an oxide layer of 50% Ga and 50% Ti", "family": "dipole layers between amorphous silica and largely crystalline hafnia", "design": {"dopant": "Ga", "codopant": "Ti", "share": 50}, "added_cations_1e14_per_cm2": {"Ga": 3.63, "Ti": 3.63}, "method": "Learned potentials made this structure. NEP89 quenched the two films, and PET-MAD relaxed them, and then, with every mass set to 25 u, melted the middle of the stack at 5000 K, held it at 3200 K for 4.5 ps, cooled it to 1400 K in 9 ps and then to 100 K, and relaxed it. r²SCAN at 500 eV (PAW, Γ point, dipole correction) then relaxed it for up to 12 steps, towards 0.12 eV/Å. Atoms tagged 0 stayed where the potentials put them, and those tagged 2 moved as one body. The undoped stacks' and crystalline oxides' values were calculated beforehand in the DFT code, with the same PAW files. A threshold shift is the vacuum step of a blank, which is the same stack with a layer of HfO₂, less this stack's.", "check_against_measurements": "This method missed its check: for six elements, differences between mean shifts were 0.32 V off, where 0.25 was allowed and predicting no change gives 0.44. That supports a large change's direction, and not its size. The other quantities are unchecked. No measured shift was compared for Ga. Measured with Ti alone, in other stacks: about +0.25 V for 1 nm of its oxide (Maeng et al., Applied Physics Letters 96, 082905, 2010).", "limits": "There is no silicon channel, gate metal or fixed charge, and the layer was put at the interface by hand. The potentials have no explicit long-range electrostatics. PET-MAD's energies favour large dipoles more than r²SCAN's do, so it probably exaggerates differences between layers. The slab's free faces can set its gap. The melt's height is fixed by an assumed volume for each oxide, which the added thickness mostly repeats.", "note": "This is one small glass. Its step scatters from glass to glass by 0.6 to 1.2 V, depending on the layer, so only the mean of many is a prediction. A state's shares are as the DFT code divides it among the atoms, and another division would give other shares.", "zero_of_the_shifts": "The blank only adds HfO₂ to HfO₂, which should shift nothing, yet its vacuum step lies 0.26 ± 0.05 V from that of the stack with no layer, for an unknown cause. So the zero of these shifts is unsure by about that much, and those from the blank were mostly more negative than the measured ones.", "threshold_shift_of_all_cells_V": {"mean": 0.102, "standard_error": 0.063, "cells": 127, "mean_from_the_stack_with_no_layer": 0.364}, "r2SCAN": {"vacuum_step_hafnia_less_silica_eV": -0.305, "slab_gap_eV": 3.208, "highest_filled_state_shares": {"O": 0.96, "Si": 0.0, "Hf": 0.04, "Ti": 0.0, "Ga": 0.0}, "lowest_empty_state_shares": {"O": 0.2, "Si": 0.0, "Hf": 0.03, "Ti": 0.76, "Ga": 0.01}, "threshold_shift_V": -1.077, "largest_force_left_eV_per_angstrom": 0.105, "dopants": {"Ga": {"effective_coordination_number": 3.66, "oxygen_bond_angstrom": 1.824, "share_of_its_oxygens_on_Si": 0.08, "share_of_its_oxygens_on_Hf": 0.62}, "Ti": {"effective_coordination_number": 4.16, "oxygen_bond_angstrom": 1.854, "share_of_its_oxygens_on_Si": 0.19, "share_of_its_oxygens_on_Hf": 0.62}}, "Si_O_Si_bridges": 46, "oxygens_on_one_Si": 4, "O_O_bonds": 0}, "structure_from_the_learned_potentials": {"cell_angstrom": [10.5, 10.5, 29.0], "elements": "O O O O O O O O Si O Si O O O Si O Si O O Si O Si O O Si Si Si O O O Si O O O Si O Si O O O Si O O O O O O O O Si Si Si Si O Si O O O O Si O O Si O Si O Si O O O Si Si Hf O O Hf Hf O O O O Hf O O O O O Hf O Hf O O O O Hf O O Hf O Hf O Hf O O O O O O Hf O O O O Hf Hf Hf O Hf O O Hf O O O Hf O Hf O O O Hf Hf O O Hf O Hf O O O Hf O Hf O O O O Ti O O Ga O O O Ti O O O O O Ga Ti O Ga Ti Ga", "tags": "0010101011011011001010000001111001010101011010001010001011110011101010112121222212122121111211212112121222112222121121221121221221221121111212111111111111111111111111", "positions_angstrom": [[5.346, 7.885, 5.634], [6.791, 5.822, 6.034], [7.774, 1.751, 10.598], [0.037, 2.566, 6.85], [6.332, 6.439, 12.045], [3.437, 4.273, 8.269], [8.597, 5.036, 12.306], [1.665, 0.792, 5.882], [3.711, 8.898, 11.299], [8.351, 9.819, 10.003], [1.586, 2.216, 6.644], [7.248, 4.846, 10.087], [0.032, 8.989, 10.957], [2.336, 8.826, 7.38], [7.34, 0.512, 9.644], [1.71, 3.226, 10.153], [7.77, 0.373, 6.482], [4.191, 5.452, 6.01], [7.668, 1.976, 13.224], [1.474, 7.513, 7.856], [5.249, 1.364, 12.378], [8.383, 5.905, 6.304], [7.542, 0.557, 8.078], [5.347, 9.317, 7.83], [9.937, 8.491, 6.094], [5.214, 8.133, 8.945], [2.143, 9.734, 6.019], [0.736, 4.307, 12.344], [5.105, 8.68, 12.164], [3.902, 8.268, 9.83], [8.644, 1.624, 11.976], [5.153, 6.782, 8.029], [8.458, 3.424, 8.169], [1.954, 1.864, 12.413], [2.932, 2.97, 9.084], [3.46, 10.486, 11.158], [5.375, 6.476, 6.432], [7.949, 8.405, 12.089], [8.534, 5.994, 7.929], [2.377, 8.172, 11.84], [9.028, 3.075, 6.671], [5.533, 2.538, 14.714], [9.836, 4.929, 10.008], [8.937, 9.77, 6.183], [0.199, 6.663, 11.783], [9.098, 7.178, 5.557], [3.725, 9.862, 5.578], [1.899, 6.135, 7.077], [5.783, 0.291, 10.042], [8.52, 4.809, 9.039], [6.479, 7.946, 11.584], [2.922, 4.879, 6.838], [5.168, 9.394, 6.202], [10.449, 7.977, 7.548], [9.042, 9.392, 11.382], [0.84, 8.941, 5.315], [6.452, 8.02, 9.962], [9.986, 2.392, 11.554], [9.152, 0.144, 12.374], [1.039, 2.872, 11.594], [6.382, 10.398, 5.768], [2.355, 1.893, 8.03], [1.054, 7.749, 10.97], [4.128, 2.323, 10.002], [6.191, 1.439, 13.706], [8.192, 1.866, 5.974], [4.649, 1.081, 10.909], [2.261, 3.598, 6.046], [1.478, 7.281, 9.471], [8.988, 4.465, 5.819], [10.057, 5.205, 11.614], [7.064, 5.036, 11.71], [3.937, 2.489, 23.26], [1.589, 7.608, 20.049], [2.648, 4.242, 23.63], [2.762, 6.198, 16.107], [1.271, 4.241, 22.16], [0.149, 9.492, 21.864], [7.929, 5.984, 21.67], [7.923, 9.486, 21.669], [1.825, 2.531, 17.948], [3.933, 9.489, 23.261], [4.081, 4.421, 19.568], [5.402, 5.99, 21.862], [5.087, 7.739, 23.681], [6.715, 4.204, 19.966], [2.675, 9.49, 21.678], [5.555, 4.268, 18.157], [1.9, 2.226, 15.176], [0.481, 4.376, 18.32], [6.02, 4.102, 12.517], [7.893, 7.738, 23.622], [6.539, 0.428, 20.002], [3.549, 0.333, 14.739], [1.27, 7.742, 22.162], [6.87, 7.811, 20.043], [2.642, 0.74, 23.632], [5.149, 9.828, 18.926], [6.204, 8.266, 15.704], [3.939, 5.989, 23.258], [7.197, 2.997, 17.744], [6.522, 4.241, 22.155], [3.896, 0.912, 18.956], [10.334, 7.742, 23.685], [5.089, 4.24, 23.683], [2.645, 7.742, 23.634], [8.359, 0.841, 16.209], [1.49, 4.122, 20.014], [9.182, 9.489, 23.253], [2.679, 5.993, 21.677], [0.151, 2.492, 21.864], [5.398, 9.492, 21.865], [1.507, 0.153, 16.904], [9.184, 2.491, 23.254], [3.25, 1.361, 16.671], [0.358, 0.924, 18.447], [5.085, 0.741, 23.685], [2.97, 2.59, 19.628], [7.892, 0.742, 23.618], [10.332, 0.74, 23.682], [0.426, 7.622, 18.451], [9.125, 0.854, 19.619], [7.895, 4.243, 23.631], [4.46, 5.95, 17.254], [6.515, 0.741, 22.153], [7.926, 2.498, 21.67], [8.225, 9.476, 19.578], [0.154, 5.992, 21.869], [10.336, 4.239, 23.684], [1.44, 1.027, 20.037], [1.268, 0.741, 22.16], [9.183, 5.988, 23.256], [4.358, 2.919, 17.294], [9.792, 6.02, 18.073], [6.518, 7.741, 22.152], [4.231, 8.09, 19.28], [3.267, 6.435, 19.68], [3.578, 7.898, 15.26], [2.001, 6.047, 18.154], [2.677, 2.487, 21.678], [8.142, 6.123, 19.544], [5.399, 2.492, 21.865], [8.204, 2.705, 19.547], [9.317, 4.309, 19.746], [9.353, 3.427, 15.097], [3.622, 5.03, 14.688], [9.352, 7.766, 19.786], [0.375, 9.372, 15.907], [9.07, 8.859, 15.636], [9.795, 2.661, 17.874], [6.087, 6.622, 16.438], [7.056, 9.497, 17.879], [6.295, 10.494, 14.525], [6.94, 5.905, 17.917], [7.583, 9.754, 16.009], [1.177, 4.811, 16.243], [0.858, 9.975, 14.315], [10.113, 9.493, 18.078], [1.154, 7.796, 16.432], [6.341, 5.227, 15.271], [0.616, 3.479, 15.189], [5.255, 4.314, 14.222], [4.537, 10.123, 16.925], [8.45, 2.626, 16.419], [4.62, 9.331, 15.25], [1.972, 0.848, 13.887]]}, "structure_after_r2SCAN": {"cell_angstrom": [10.5, 10.5, 29.0], "elements": "O O O O O O O O Si O Si O O O Si O Si O O Si O Si O O Si Si Si O O O Si O O O Si O Si O O O Si O O O O O O O O Si Si Si Si O Si O O O O Si O O Si O Si O Si O O O Si Si Hf O O Hf Hf O O O O Hf O O O O O Hf O Hf O O O O Hf O O Hf O Hf O Hf O O O O O O Hf O O O O Hf Hf Hf O Hf O O Hf O O O Hf O Hf O O O Hf Hf O O Hf O Hf O O O Hf O Hf O O O O Ti O O Ga O O O Ti O O O O O Ga Ti O Ga Ti Ga", "tags": "0010101011011011001010000001111001010101011010001010001011110011101010112121222212122121111211212112121222112222121121221121221221221121111212111111111111111111111111", "positions_angstrom": [[5.346, 7.885, 5.634], [6.791, 5.822, 6.034], [7.808, 1.779, 10.553], [0.037, 2.566, 6.85], [6.389, 6.467, 12.051], [3.437, 4.273, 8.269], [8.636, 5.078, 12.292], [1.665, 0.792, 5.882], [3.767, 8.9, 11.337], [8.41, 9.84, 9.995], [1.586, 2.216, 6.644], [7.255, 4.858, 10.08], [0.102, 9.065, 11.019], [2.336, 8.826, 7.38], [7.375, 0.515, 9.641], [1.684, 3.387, 10.024], [7.77, 0.373, 6.482], [4.191, 5.452, 6.01], [7.781, 2.253, 13.125], [1.474, 7.513, 7.856], [5.377, 1.532, 12.229], [8.383, 5.905, 6.304], [7.542, 0.557, 8.078], [5.347, 9.317, 7.83], [9.937, 8.491, 6.094], [5.214, 8.133, 8.945], [2.143, 9.734, 6.019], [0.792, 4.346, 12.296], [5.188, 8.712, 12.163], [3.926, 8.293, 9.853], [8.715, 1.72, 11.913], [5.153, 6.782, 8.029], [8.458, 3.424, 8.169], [2.134, 1.994, 12.127], [2.932, 2.97, 9.084], [3.534, 10.492, 11.224], [5.375, 6.476, 6.432], [8.021, 8.416, 12.058], [8.534, 5.994, 7.929], [2.433, 8.156, 11.858], [9.028, 3.075, 6.671], [5.541, 2.502, 14.656], [9.841, 4.96, 10.0], [8.937, 9.77, 6.183], [0.225, 6.707, 11.776], [9.098, 7.178, 5.557], [3.725, 9.862, 5.578], [1.899, 6.135, 7.077], [5.815, 0.274, 10.012], [8.52, 4.809, 9.039], [6.545, 7.967, 11.565], [2.922, 4.879, 6.838], [5.168, 9.394, 6.202], [10.449, 7.977, 7.548], [9.091, 9.451, 11.394], [0.84, 8.941, 5.315], [6.474, 8.019, 9.945], [10.072, 2.403, 11.406], [9.101, 0.222, 12.372], [1.088, 2.95, 11.458], [6.382, 10.398, 5.768], [2.355, 1.893, 8.03], [1.095, 7.799, 10.983], [4.123, 2.306, 9.958], [6.328, 1.596, 13.534], [8.192, 1.866, 5.974], [4.691, 1.091, 10.857], [2.261, 3.598, 6.046], [1.487, 7.323, 9.478], [8.988, 4.465, 5.819], [10.085, 5.254, 11.597], [7.11, 5.068, 11.697], [4.573, 2.898, 22.768], [2.205, 8.01, 19.56], [3.284, 4.651, 23.138], [3.108, 6.531, 15.755], [1.908, 4.65, 21.668], [0.786, 9.901, 21.372], [8.566, 6.394, 21.177], [8.56, 9.895, 21.177], [2.35, 2.871, 17.464], [4.57, 9.898, 22.769], [4.704, 4.81, 19.156], [6.039, 6.399, 21.37], [5.724, 8.148, 23.189], [7.32, 4.57, 19.472], [3.312, 9.899, 21.185], [6.145, 4.612, 17.691], [2.5, 2.552, 14.748], [0.974, 4.709, 17.877], [6.078, 4.128, 12.495], [8.53, 8.147, 23.13], [7.166, 0.852, 19.5], [3.924, 0.412, 14.327], [1.907, 8.151, 21.67], [7.454, 8.239, 19.562], [3.279, 1.149, 23.14], [5.71, 10.161, 18.536], [6.668, 8.445, 15.222], [4.576, 6.398, 22.766], [7.733, 3.282, 17.247], [7.159, 4.65, 21.663], [4.458, 1.232, 18.5], [10.97, 8.151, 23.193], [5.726, 4.649, 23.19], [3.282, 8.151, 23.141], [8.86, 1.031, 15.73], [2.092, 4.504, 19.518], [9.818, 9.898, 22.761], [3.316, 6.402, 21.184], [0.788, 2.901, 21.372], [6.034, 9.901, 21.373], [2.05, 0.48, 16.453], [9.82, 2.9, 22.762], [3.834, 1.658, 16.237], [0.958, 1.29, 18.0], [5.722, 1.15, 23.192], [3.577, 2.995, 19.096], [8.529, 1.151, 23.126], [10.969, 1.15, 23.19], [0.952, 7.974, 18.058], [9.742, 1.217, 19.185], [8.532, 4.652, 23.139], [4.839, 6.336, 16.929], [7.152, 1.15, 21.66], [8.562, 2.908, 21.178], [8.818, 9.858, 19.102], [0.791, 6.402, 21.377], [10.973, 4.648, 23.192], [2.054, 1.417, 19.562], [1.905, 1.15, 21.668], [9.82, 6.398, 22.764], [4.803, 3.279, 17.038], [10.294, 6.39, 17.648], [7.154, 8.15, 21.66], [4.827, 8.412, 18.837], [3.849, 6.758, 19.163], [4.02, 8.074, 14.838], [2.437, 6.372, 17.722], [3.314, 2.896, 21.186], [8.707, 6.489, 19.073], [6.036, 2.901, 21.372], [8.758, 3.018, 19.061], [9.882, 4.631, 19.267], [9.918, 3.468, 14.565], [3.878, 5.226, 14.382], [9.924, 8.143, 19.378], [0.748, 9.676, 15.567], [9.505, 8.998, 15.309], [10.315, 2.971, 17.391], [6.454, 6.911, 16.083], [7.563, 9.805, 17.43], [6.646, 10.636, 14.182], [7.431, 6.316, 17.514], [8.035, 9.949, 15.601], [1.525, 5.139, 15.787], [1.125, 10.27, 13.946], [10.632, 9.852, 17.628], [1.617, 8.132, 16.02], [6.546, 5.177, 15.314], [1.161, 3.778, 14.683], [5.406, 4.354, 14.207], [5.038, 10.363, 16.522], [9.0, 2.819, 15.951], [5.038, 9.52, 14.874], [2.35, 1.044, 13.627]]}, "run_times": ["melt and quench of 2 cells with the learned potential PET-MAD, 64 runs (166 atoms): 3,446 to 5,649 s each on 4 vCPUs (AMD EPYC).", "r²SCAN relaxation, 128 runs (166 atoms): 92 to 744 s each on 16 vCPUs (AMD EPYC, Intel Xeon).", "HSE06 single point, 4 runs (166 atoms): 446 to 1,304 s each on 16 vCPUs (AMD EPYC, Intel Xeon)."]}